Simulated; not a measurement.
{"formula": "RuP2", "space_group": "Pnnm", "property": "Seebeck coefficient against doping and temperature", "of": {"carriers": "electrons"}, "method": {"name": "Boltzmann equation at a constant relaxation time, on HSE06's bands with spin–orbit coupling, as our own script fitted them to its levels and r²SCAN's", "program": "The DFT code and BoltzTraP2 26.3.1", "known_error": "In our tests on 16 doped crystals with gaps under 1 eV in r²SCAN, it missed 66 measured coefficients by 20 μV/K in the median, and nine in ten by under 70."}, "notes": ["BoltzTraP2 interpolated the bands from 535 k-points that symmetry leaves distinct, and misses further points near the edges by about 2 meV.", "Each mass is that of one parabolic band with as many electrons and the same conductivity or Seebeck coefficient. Those are of the electrons alone, and count the undoped crystal's own among them.", "The values without an axis are for grains of all orientations side by side.", "While one sign of carrier conducts, the coefficient depends on how the relaxation time changes with energy, and not on its length. The second set of values has scattering in proportion to the density of states, which in doped crystals missed measurements by more, nearly always falling short, and sometimes had the wrong sign.", "Doping only moves the Fermi level in the static crystal's bands, which is crude at 10²¹ per cm³. Phonon drag and polarons are left out, and whether the crystal can be so doped or so heated isn't calculated."], "caution": "Some of these results are doubtful; see the notes after them.", "structure": {"cell": {"a": 5.116, "b": 5.902, "c": 2.896}, "sites": [["Ru", "2a", 0, 0, 0], ["P", "4g", 0.1628, 0.3736, 0]], "relaxed_in": "r²SCAN", "starting_structure": "a measured one from the Crystallography Open Database"}, "values": {"net_doping_per_cm3": [1e+18, 1e+19, 1e+20, 1e+21], "seebeck_coefficient_microvolt_per_K": {"300 K": [-504, -308, -133, -34], "600 K": [-596, -399, -209, -70], "900 K": [-564, -454, -262, -106]}, "seebeck_coefficient_with_scattering_by_density_of_states_microvolt_per_K": {"300 K": [-451, -258, -96, -15], "600 K": [-545, -348, -164, -31], "900 K": [-525, -398, -208, -49]}, "seebeck_coefficient_by_axis_microvolt_per_K": {"a": {"300 K": [-500, -304, -129, -31], "600 K": [-591, -394, -204, -67], "900 K": [-587, -448, -256, -105]}, "b": {"300 K": [-508, -312, -137, -36], "600 K": [-603, -406, -216, -72], "900 K": [-453, -458, -267, -104]}, "c": {"300 K": [-506, -311, -135, -35], "600 K": [-600, -403, -213, -72], "900 K": [-592, -458, -265, -109]}}, "conductivity_over_relaxation_time_1e18_per_ohm_m_s": {"300 K": [0.045, 0.45, 4.4, 39], "600 K": [0.043, 0.43, 4.3, 39], "900 K": [0.046, 0.42, 4.1, 38]}, "conductivity_over_relaxation_time_by_axis_1e18_per_ohm_m_s": {"a": {"300 K": [0.064, 0.64, 6.1, 50], "600 K": [0.06, 0.6, 5.8, 49], "900 K": [0.06, 0.56, 5.5, 48]}, "b": {"300 K": [0.021, 0.21, 2.1, 22], "600 K": [0.021, 0.21, 2.1, 21], "900 K": [0.025, 0.21, 2.1, 20]}, "c": {"300 K": [0.049, 0.49, 4.9, 47], "600 K": [0.049, 0.49, 4.8, 46], "900 K": [0.051, 0.48, 4.8, 45]}}, "undoped_seebeck_coefficient_microvolt_per_K": {"600 K": 346, "900 K": 216}, "undoped_seebeck_coefficient_with_scattering_by_density_of_states_microvolt_per_K": {"600 K": 310, "900 K": 139}, "undoped_seebeck_coefficient_by_axis_microvolt_per_K": {"a": {"600 K": 128, "900 K": 52}, "b": {"600 K": 725, "900 K": 521}, "c": {"600 K": 196, "900 K": 76}}, "undoped_conductivity_over_relaxation_time_1e18_per_ohm_m_s": {"600 K": 0.00038, "900 K": 0.021}, "undoped_conductivity_over_relaxation_time_by_axis_1e18_per_ohm_m_s": {"a": {"600 K": 0.0004, "900 K": 0.022}, "b": {"600 K": 0.00037, "900 K": 0.021}, "c": {"600 K": 0.00036, "900 K": 0.02}}, "undoped_carriers_of_each_sign_per_cm3": {"600 K": 3000000000000000.0, "900 K": 1.9e+17}, "fermi_level_above_the_conduction_band_bottom_eV": {"300 K": [-0.09, -0.02, 0.06, 0.31], "600 K": [-0.23, -0.11, 0.03, 0.3], "900 K": [-0.39, -0.21, -0.02, 0.28]}, "conductivity_mass_in_electron_masses": {"300 K": [0.63, 0.63, 0.64, 0.72], "600 K": [0.65, 0.65, 0.66, 0.73], "900 K": [0.67, 0.68, 0.68, 0.74]}, "seebeck_mass_in_electron_masses": {"300 K": [1.1, 1.1, 1.1, 1.1], "600 K": [1.1, 1.1, 1.1, 1.2], "900 K": [1.1, 1.1, 1.2, 1.3]}, "highest_power_factor_over_relaxation_time_1e10_W_per_m_K2_s": {"300 K": 7.7, "600 K": 21, "900 K": 43}, "doping_at_that_power_factor_per_cm3": {"300 K": 1e+20, "600 K": 3e+20, "900 K": 1e+21}, "seebeck_coefficient_at_that_power_factor_microvolt_per_K": {"300 K": -130, "600 K": -132, "900 K": -106}, "gap_of_these_bands_eV": 1.05}, "ground_state": {"method": "r²SCAN", "program": "dft", "energy_above_hull_meV_per_atom": 0, "magnetic_order": "none"}, "notes_on_the_results": {"notes": ["The bands are r²SCAN's, corrected by a fit to HSE06's own levels at 70 k-points. Near the edges the fit misses a point that is left out of it by about 6 meV, on average.", "The bands have a gap of 1.05 eV, against a gap of 0.62 eV in r²SCAN with spin–orbit coupling.", "Within 0.3 eV of their bottom, the conduction bands have minima at a point near k = (0, 0, 0.21) (2 valleys). Here k is in the reciprocal axes of the conventional cell. Valleys with a barrier of under 15 meV between them count as one.", "The undoped crystal's own electrons and holes change the coefficient by 10 μV/K or more up to 10¹⁸ per cm³ at 900 K, and the second set's often at heavier doping and lower temperature too. Those values hang on the gap, and on giving electrons and holes the same relaxation time.", "The undoped values hang on the gap, and the coefficient above all on the assumption that electrons and holes have the same relaxation time. At 600 K they hold only for a perfect crystal, since a real one's defects can outnumber so few carriers. At 300 K the gap is too wide for the sums to give them.", "The highest power factor is sought among the dopings of 10¹⁷ to 10²¹ per cm³ that give the coefficient the carriers' own sign, and leave the Fermi level within 0.5 eV of the gap. At 900 K it is still rising at one of those limits.", "The remaining notes are on the crystal's structure and ground state.", "At its size, the gap in r²SCAN is typically 20 to 40% too narrow, by our tests, and can be under half the real one."]}, "run_times": {"this_property": ["r²SCAN+SOC single point with band energies, 5 runs (6 atoms, 216 k-points): from 7 s (bands at 31 k-points) to 19 s (bands at 38 k-points) on 16 vCPUs (AMD EPYC), summing to 61 s.", "r²SCAN+SOC single point with band energies, 3 runs (6 atoms, 216 k-points): from 14 s (bands at 23 k-points) to 15 s (bands at 22 k-points) on 4 vCPUs (AMD EPYC), summing to 43 s.", "Gaussian-process model of a hybrid's correction to the bands, 3 runs: 1 to 2 s each on 4 vCPUs (AMD EPYC), summing to 5 s.", "HSE06+SOC single point with band energies, 2 runs (6 atoms, 72 k-points, light settings): 38 s (bands at 20 k-points) and 46 s (bands at 28 k-points) on 16 vCPUs (AMD EPYC).", "BoltzTraP2, band interpolation and Boltzmann transport (6 atoms, 6 bands, 535 irreducible k-points): 38 s on 4 vCPUs (AMD EPYC).", "BoltzTraP2, band interpolation and search for valleys (6 atoms, 6 bands, 535 irreducible k-points): 31 s on 4 vCPUs (AMD EPYC).", "Together these used 46 vCPU-minutes."]}}